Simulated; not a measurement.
{"formula": "TlAs2O6", "space_group": "P-31m", "property": "electronic permittivity and Born charges", "method": {"name": "HSE06 perturbation theory, with the ions held, on the structure from r²SCAN", "program": "dft", "known_error": "In our tests of HSE06 on 19 crystals without moments, the electronic permittivity was typically 2% from the measured one, and at worst 35% too low."}, "notes": ["The indices and the reflectance, at normal incidence, hold well below the gap and above the vibrations, and the polarisability is by Clausius and Mossotti's relation. A single permittivity is a mean over directions, and the single index and the reflectance follow from the mean electronic permittivity. The principal indices are listed lowest first, and the birefringence is their spread.", "Tensors have x along a and y in the plane of a and b, and a Born tensor is that of the atom at its site's listed position, with a row for each direction of the field. An element's sites are numbered in the structure's order.", "The structure's stability wasn't tested in HSE06.", "The values leave out spin–orbit coupling.", "The remaining notes are on the crystal's structure and ground state.", "The gap in r²SCAN is typically 20 to 30% too narrow, by our tests."], "caution": "Some of these results are doubtful; see the notes after them.", "structure": {"cell": {"a": 4.868, "c": 11.154}, "sites": [["Tl", "1a", 0, 0, 0], ["Tl", "1b", 0, 0, 0.5], ["As", "4h", "1/3", "2/3", 0.2201], ["O", "6k", 0.3749, 0, 0.1227], ["O", "6k", 0.3809, 0, 0.6935]], "relaxed_in": "r²SCAN", "starting_structure": "a calculated one from the Open Quantum Materials Database"}, "values": {"electronic_permittivity": 3.91, "refractive_index": 1.98, "principal_refractive_indices": [1.956, 1.989, 1.989], "birefringence": 0.033, "reflectance_below_the_gap": 0.108, "electronic_polarisability_Å3_per_formula_unit": 13.5, "electronic_permittivity_tensor": [[3.96, 0, 0], [0, 3.96, 0], [0, 0, 3.83]], "born_charges_e": [{"site": "Tl1", "mean": 3.83, "tensor": [[3.88, 0, 0], [0, 3.88, 0], [0, 0, 3.72]]}, {"site": "Tl2", "mean": 1.96, "tensor": [[1.3, 0, 0], [0, 1.3, 0], [0, 0, 3.28]]}, {"site": "As", "mean": 4.41, "tensor": [[5.06, -0.51, 0], [0.51, 5.06, 0], [0, 0, 3.11]]}, {"site": "O1", "mean": -2.06, "tensor": [[-2.0, 0, -0.73], [0, -2.56, 0], [-0.61, 0, -1.63]]}, {"site": "O2", "mean": -1.84, "tensor": [[-1.56, 0, -0.44], [0, -2.35, 0], [-0.41, 0, -1.61]]}]}, "ground_state": {"method": "r²SCAN", "program": "dft", "energy_above_hull_meV_per_atom": 0, "magnetic_order": "none"}, "notes_on_the_results": {"notes": ["Those differ slightly, which adds to the error of any difference between the runs, and can by itself fail a check.", "The field's k-mesh was a little too coarse. So HSE06's response is corrected by two thirds of the change that r²SCAN shows from that mesh to a converged one, since HSE06's electronic permittivity changed by about that share in our tests. Uncorrected, the mean electronic permittivity is 3.88."]}, "run_times": {"this_property": ["HSE06 single point (18 atoms, 32 k-points): 14 s on 16 vCPUs (AMD EPYC).", "HSE06 DFPT permittivity and Born charges with their ground state (18 atoms, 32 k-points): 6.5 min on 16 vCPUs (AMD EPYC).", "r²SCAN DFPT permittivity and Born charges with their ground state (18 atoms, 32 k-points): 36 s on 16 vCPUs (AMD EPYC).", "r²SCAN DFPT permittivity and Born charges with their ground state (18 atoms, 75 k-points, further k-points of its own for the field's response): 50 s on 16 vCPUs (AMD EPYC).", "Together these used 2.2 vCPU-hours."]}}